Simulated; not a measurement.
{"formula": "In6S7", "space_group": "P2_1/m", "property": "point defect", "of": {"defect": "As on S's site", "site": ["S", "2e", 0.2381, 0.25, 0.2286]}, "method": {"name": "DD-RSH-CAM supercell at one k-point, with the atoms held where r²SCAN left them after a search in PBEsol, and corrected for its size", "program": "VASP 6.6.1, with our DFT code for the band gap and the permittivities, and pydefect 0.10.1 for the correction", "known_error": "Four deep acceptors' levels were 0.4 to 1.2 eV deeper than measured."}, "notes": ["Those differ slightly, which adds to the error of any difference between the runs, and can by itself fail a check.", "Only the nearest neighbours are listed, so longer bonds may be left out."], "caution": "Some of these results are doubtful; see the notes after them.", "structure": {"cell": {"a": 9.168, "b": 3.906, "c": 17.39, "beta": 101.98}, "sites": [["In", "2e", 0.0239, 0.25, 0.1035], ["In", "2e", 0.0711, 0.25, 0.6238], ["In", "2e", 0.327, 0.25, 0.9689], ["In", "2e", 0.4719, 0.25, 0.7768], ["In", "2e", 0.6442, 0.25, 0.4531], ["In", "2e", 0.8172, 0.25, 0.6875], ["S", "2e", 0.1163, 0.25, 0.8485], ["S", "2e", 0.1671, 0.25, 0.4971], ["S", "2e", 0.2381, 0.25, 0.2286], ["S", "2e", 0.537, 0.25, 0.0894], ["S", "2e", 0.5583, 0.25, 0.5898], ["S", "2e", 0.7511, 0.25, 0.324], ["S", "2e", 0.8313, 0.25, 0.9675]], "relaxed_in": "r²SCAN", "starting_structure": "a measured one from the Crystallography Open Database"}, "values": {"host_band_gap_eV": 0.93}, "ground_state": {"method": "r²SCAN", "program": "our DFT code", "energy_above_hull_meV_per_atom": 23, "magnetic_order": "none"}, "notes_on_the_results": {"notes": ["Charges from +1 to −1 were calculated, in a supercell of 78 atoms whose images lie 10.0 Å apart. There, at one mean-value k-point, away from Γ, VASP relaxed ten defect structures with PBEsol, and then, with r²SCAN, the best at each charge that the defect held. A relaxation stops, often at its first step in the second functional, once it is predicted to gain under 4 meV more in the first or 8 meV in the second, and that gain is counted. One that runs out of steps may have up to 50 meV left. The size correction (after Kumagai and Oba) uses a static permittivity of 20 to 69 by axis, from our DFT code's perturbation theory with r²SCAN. That functional gives this crystal a direct gap of only 0.46 eV, so the permittivity is a rough one, from a coarse k-mesh that avoids the points of high symmetry. Of three sites it is on the one that is lowest at a charge of −1, by 0.14 and 0.17 eV in PBEsol. Its other charges were started only there, and on another site its levels may differ. Of the seven sites that S has, only three were calculated.", "VASP then ran DD-RSH-CAM on two of the defect's structures and on the perfect cell, with the atoms held. Those are the states that were stable in r²SCAN or might become so, and the hybrid hasn't tested any other charge. The valence-band top is the perfect cell's highest level, moved by r²SCAN's step from its k-point to the true top, and the gap of 0.9 eV is DD-RSH-CAM's by our DFT code. DD-RSH-CAM's share of exact exchange falls from 100% at short range to 11% at long range, which is the inverse of the crystal's electronic permittivity, and is half way between at 0.4 Å.", "As the Fermi level rises through the gap, the defect's charge seems to go from +1 to −1. (+1/−1) isn't settled: at a charge of 0, the search for a trapped hole found only one that has at most a quarter of its orbital on any one atom, and whose depth this method can't give. Whatever that state's energy, the charges +1 and −1 cross 0.19 eV above the valence-band top and 0.74 eV below the conduction-band bottom, so the acceptor level is at least that deep. The charge of +1 may not be stable at all, since the state at a charge of 0 may lie lower.", "Counting from the valence-band top, the study from r²SCAN's energies, in HSE06's gap of 0.8 eV, has (+1/−1) unsettled at 0.16 eV. Not all of that study's levels are settled.", "At a charge of −1, it has 4 In at 2.62 to 3.20 Å, where S had 4 In at 2.55 to 3.32 Å, and lies 0.3 Å off the site. At a charge of +1, it has 5 In at 2.65 to 3.08 Å, where S had 3 In at 2.55 to 2.61 Å, and lies 0.3 Å off the site.", "The remaining notes are on the crystal's structure and ground state.", "In r²SCAN, a gap as narrow as this crystal's is often half the real one, or less."]}, "run_times": {"this_property": ["Our DFT code, r²SCAN DFPT permittivity and Born charges with their ground state (26 atoms, 72 k-points, further k-points of its own for the field's response): 3.6 min on 16 vCPUs (AMD EPYC).", "Our DFT code, RPA@r²SCAN dielectric matrix at one q-point with its ground state (26 atoms, 2 k-points, 2,541 empty bands, 100 eV screening cutoff): 2.3 min on 16 vCPUs (AMD EPYC).", "Our DFT code, DD-RSH-CAM single point (26 atoms, 30 k-points): 4.1 min on 32 vCPUs (AMD EPYC).", "Our DFT code, DD-RSH-CAM's screened stand-in single point with band energies (26 atoms, 30 k-points, bands at 2 k-points): 6.0 min on 32 vCPUs (AMD EPYC).", "Our DFT code, r²SCAN single point (26 atoms, 16 k-points): 12 s on 4 vCPUs (AMD EPYC).", "Our DFT code, r²SCAN single point (26 atoms, 72 k-points): 11 s on 16 vCPUs (AMD EPYC).", "Our DFT code, HSE06 single point with band energies (26 atoms, 30 k-points, bands at 2 k-points): 4.8 min on 32 vCPUs (AMD EPYC).", "Our DFT code, r²SCAN single point with band energies (26 atoms, 42 k-points, bands at 4 k-points): 11 s on 16 vCPUs (AMD EPYC).", "Our DFT code, r²SCAN DFPT permittivity and Born charges with their ground state (26 atoms, 18 k-points): 5.8 min on 16 vCPUs (AMD EPYC).", "Our DFT code, r²SCAN DFPT Γ-point phonons with their ground state (26 atoms, 18 k-points): 45 min on 16 vCPUs (AMD EPYC).", "pydefect, finite-size charge corrections, 14 runs: 2 to 4 s each on 4 vCPUs (AMD EPYC), summing to 40 s.", "Its runs, timed or not, include those on the perfect crystal, and the semilocal search for the defect's structures."]}}